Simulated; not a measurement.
{"formula": "BaYF5", "space_group": "P2_1/m", "property": "orbital make-up of the electronic states", "method": {"name": "r²SCAN, with Löwdin's projections of the states", "program": "our DFT code", "known_error": "In our tests on 61 crystals, our DFT code and VASP agreed within 0.05 eV on a centre and 1 point on a share nine times in ten, but another choice of orbitals often changes a share by 10 to 60% of itself, and typically moves a centre by 0.1 eV, or by 0.3 for an early metal's d and 0.7 for a metal's p."}, "notes": ["Our DFT code projects the states on free atoms' orbitals, made orthogonal by Löwdin's method, and our own script averages over energy, so counts and shares are approximate.", "A shell's centre is the mean energy of the middle 80% of its filled states, over all its element's atoms, and its marks are the means around their 10% and 90% points. Its count includes its share of the bonds, so a formally empty shell has one too.", "What a shell has below the lowest energy that is counted, as in the 2s bands of N, O and F, is left out, so its count can be short.", "Energies are from the valence-band top, and states are counted down to −12 eV, or −17 for Ba 5p. A shell may have gaps between its marks, so its centre is a mean and needn't be a level. Weight in a distant band can pull a mark far out, and the centre too.", "The shares of the highest filled and the lowest empty state are means over any states that are degenerate with them. Those within 0.3 eV can differ, since a flatter band nearby can outweigh that state.", "The empty d shell of Ba is projected on for the shares, and not for the counts.", "The d shells of Ba and Y are wide enough to take in part of the neighbours' states, so their weight in the filled states can be too high.", "These states are calculated without spin–orbit coupling, which would split Ba 5p.", "The remaining notes are on the crystal's structure and ground state.", "The gap of a halide in r²SCAN is typically 25 to 35% too narrow, by our tests."], "caution": "Some of these results are doubtful; see the notes after them.", "values": {"filled_shells": {"Ba 5p": {"electrons_per_atom": 5.9, "centre_eV": -8.35, "lower_mark_eV": -8.5, "upper_mark_eV": -6.8}, "Y 4d": {"electrons_per_atom": 1.0, "centre_eV": -2.11, "lower_mark_eV": -2.7, "upper_mark_eV": -1.3}, "F 2p": {"electrons_per_atom": 5.7, "centre_eV": -1.34, "lower_mark_eV": -2.4, "upper_mark_eV": -0.5}}, "shares_within_0.3_eV_of_the_valence_band_top_percent": {"F 2p": 97, "Ba 5d": 1, "the rest": 2}, "shares_within_0.3_eV_of_the_conduction_band_bottom_percent": {"Y 4d": 22, "Ba 5d": 5, "F 2p": 3, "the rest": 70}, "shares_of_the_highest_filled_state_percent": {"F 2p": 96, "Ba 5d": 1, "the rest": 3}, "shares_of_the_lowest_empty_state_percent": {"Y 4d": 16, "Ba 5d": 4, "F 2p": 2, "the rest": 78}}, "structure": {"cell": {"a": 7.56, "b": 7.556, "c": 7.975, "beta": 91.12}, "sites": [["Ba", "2e", 0.1406, 0.25, 0.0343], ["Ba", "2e", 0.6675, 0.25, 0.763], ["Y", "2e", 0.2127, 0.25, 0.5203], ["Y", "2e", 0.6883, 0.25, 0.2419], ["F", "2e", 0.0225, 0.25, 0.723], ["F", "2e", 0.4843, 0.25, 0.047], ["F", "2e", 0.5146, 0.25, 0.4604], ["F", "2e", 0.9342, 0.25, 0.3895], ["F", "4f", 0.1783, 0.5844, 0.9559], ["F", "4f", 0.2322, 0.0616, 0.316], ["F", "4f", 0.3405, 0.0462, 0.6904]], "relaxed_in": "r²SCAN", "starting_structure": "a calculated one from the Alexandria database"}, "ground_state": {"method": "r²SCAN", "program": "our DFT code", "energy_above_hull_meV_per_atom": 62, "magnetic_order": "none"}, "notes_on_the_results": {"notes": ["The highest energy at which Ba 5p holds most of the states is −8.09 eV, and the next band begins 5.15 eV above that.", "The rest of the states lies in shells that aren't named, such as most elements' outer s, or in no orbital, as between the atoms. At the conduction-band bottom it is so large that the named shells are a poor description. Most metals' empty p shells aren't projected on, so their neighbours' counts and shares take in part of that weight.", "The remaining notes are on the crystal's structure and ground state.", "Another structure of this formula, one from the Materials Project in space group C2/c, lies 54 meV per atom below the crystal."]}, "run_times": {"this_property": ["Our DFT code, r²SCAN single point with density of states, 2 runs (28 atoms, 4×4×4 k-mesh, 448-point k-mesh for the density of states): 81 to 84 s each on 16 vCPUs (AMD EPYC).", "Of these, the runs added for the analysis of the shells (methods run: r²SCAN) used 22 vCPU-minutes.", "Of these, the runs added for the analysis of the band edges (methods run: r²SCAN) used 22 vCPU-minutes.", "A calculation may also rest on runs that weren't added for it."]}}